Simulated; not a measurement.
{"formula": "BaMg5As4", "space_group": "P-3m1", "property": "infrared spectrum", "method": {"name": "r²SCAN, from the harmonic vibrations at Γ and the Born charges", "program": "dft", "known_error": "In our tests of r²SCAN on 200 measured infrared and Raman lines of 41 crystals, half of the frequencies were within 1.6% and nine in ten within 7%, soft ones worst, but no intensity was compared with a measurement."}, "notes": ["By symmetry, the optical modes are 4A1g + 4Eg, seen in Raman spectra alone; and 5A2u + 5Eu, seen in infrared spectra alone.", "Only a few kinds of bond are examined in naming a mode's motion, so it may also stretch others.", "The lines are at their harmonic, transverse frequencies. Stability away from Γ wasn't calculated. Intensities are areas, averaged over directions and for a mole of the formula as it's written. A relative one has the largest as 100, and is null where symmetry forbids the line. Brackets give the direction of the field that is absorbed. Only the main shares of the kinetic energy are given.", "The remaining notes are on the crystal's structure and ground state.", "The gap in r²SCAN is typically 20 to 30% too narrow, by our tests."], "structure": {"cell": {"a": 4.373, "c": 14.499}, "sites": [["Ba", "1a", 0, 0, 0], ["Mg", "1b", 0, 0, 0.5], ["Mg", "2d", "1/3", "2/3", 0.2051], ["Mg", "2d", "1/3", "2/3", 0.6627], ["As", "2d", "1/3", "2/3", 0.3931], ["As", "2d", "1/3", "2/3", 0.8507]], "relaxed_in": "r²SCAN", "starting_structure": "a calculated one, made by putting other elements into a structure from the Materials Project or the Crystallography Open Database and relaxing it with the learned potential PET-OMat"}, "values": {"infrared_active_lines": 10, "strongest_line_cm-1": 254, "its_intensity_km_per_mol": 1595, "total_intensity_km_per_mol": 4043, "highest_polar_longitudinal_frequency_cm-1": 303, "lines": [{"frequency_cm-1": 60, "symmetry": "Eg", "relative_intensity": null, "raman_active": true, "kinetic_energy": "As 77%, Mg 23%"}, {"frequency_cm-1": 65, "symmetry": "Eu (⊥ c)", "relative_intensity": 0, "raman_active": false, "kinetic_energy": "Ba 45%, As 31%, Mg 24%"}, {"frequency_cm-1": 101, "symmetry": "Eu (⊥ c)", "relative_intensity": 31, "raman_active": false, "kinetic_energy": "As 39%, Mg 32%, Ba 29%"}, {"frequency_cm-1": 103, "symmetry": "A1g", "relative_intensity": null, "raman_active": true, "kinetic_energy": "As 77%, Mg 23%"}, {"frequency_cm-1": 107, "symmetry": "Eg", "relative_intensity": null, "raman_active": true, "kinetic_energy": "As 86%"}, {"frequency_cm-1": 107, "symmetry": "A2u (∥ c)", "relative_intensity": 12, "raman_active": false, "kinetic_energy": "Ba 57%, As 41%"}, {"frequency_cm-1": 127, "symmetry": "Eu (⊥ c)", "relative_intensity": 32, "raman_active": false, "kinetic_energy": "Mg 58%, As 40%", "motion": "stretches Mg–As"}, {"frequency_cm-1": 154, "symmetry": "A2u (∥ c)", "relative_intensity": 32, "raman_active": false, "kinetic_energy": "As 71%, Mg 20%"}, {"frequency_cm-1": 167, "symmetry": "A1g", "relative_intensity": null, "raman_active": true, "kinetic_energy": "As 99%"}, {"frequency_cm-1": 202, "symmetry": "A2u (∥ c)", "relative_intensity": 25, "raman_active": false, "kinetic_energy": "Mg 71%, As 23%", "motion": "stretches Mg–As"}, {"frequency_cm-1": 245, "symmetry": "A1g", "relative_intensity": null, "raman_active": true, "kinetic_energy": "Mg 98%", "motion": "stretches Mg–As"}, {"frequency_cm-1": 253, "symmetry": "Eg", "relative_intensity": null, "raman_active": true, "kinetic_energy": "Mg 78%, As 22%", "motion": "stretches Mg–As"}, {"frequency_cm-1": 254, "symmetry": "Eu (⊥ c)", "relative_intensity": 100, "raman_active": false, "kinetic_energy": "Mg 78%, As 22%", "motion": "stretches Mg–As"}, {"frequency_cm-1": 260, "symmetry": "A2u (∥ c)", "relative_intensity": 4, "raman_active": false, "kinetic_energy": "Mg 94%", "motion": "stretches Mg–As"}, {"frequency_cm-1": 274, "symmetry": "Eu (⊥ c)", "relative_intensity": 7, "raman_active": false, "kinetic_energy": "Mg 86%", "motion": "stretches Mg–As"}, {"frequency_cm-1": 275, "symmetry": "Eg", "relative_intensity": null, "raman_active": true, "kinetic_energy": "Mg 84%, As 16%", "motion": "stretches Mg–As"}, {"frequency_cm-1": 277, "symmetry": "A2u (∥ c)", "relative_intensity": 10, "raman_active": false, "kinetic_energy": "Mg 92%", "motion": "stretches Mg–As"}, {"frequency_cm-1": 291, "symmetry": "A1g", "relative_intensity": null, "raman_active": true, "kinetic_energy": "Mg 78%, As 22%", "motion": "stretches Mg–As"}]}, "ground_state": {"method": "r²SCAN", "program": "dft", "energy_above_hull_meV_per_atom": 27, "magnetic_order": "none"}, "notes_on_the_results": {"notes": ["The Born charges, as means over directions and each element's atoms, are 2.78 for Ba, 1.93 for Mg and −3.11 for As. A line's dipole needn't follow from the mean Born charges, since their principal values run from 2.36 to 3.62 for Ba and from 1.47 to 2.83 for Mg."]}, "run_times": {"this_property": ["r²SCAN DFPT Γ-point phonons, permittivity and Born charges with their ground state (10 atoms, 72 k-points, 300-point k-mesh for the density and further k-points of its own for the field's response): 47 s on 16 vCPUs (AMD EPYC)."]}}